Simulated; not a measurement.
{"series": "ZrO2 with 2 X on cation sites and 1 anion vacancy, in a cell of 32 formula units, as a (001) film at 0% strain", "what_changes": "the element X", "about": "These values are gathered from the members' own records, and the series may have further members that aren't given here. A pair of members is compared in the methods that have both. The methods disagree on it if two put it in opposite orders, each by more than any stated margin, and it's otherwise too close to tell if one is within that margin. Signs are counted likewise. A percentage is null where the mean size is within the margin. Agreement between methods doesn't show that they're right.", "quantities": [{"quantity": "the monoclinic (P2₁/c) phase's energy over that of the polar phase in the film's named orientation, in meV per formula unit", "methods_and_checks": ["DFT, from structures that the learned potential PET-MAD proposed. Each semilocal functional has its own relaxations, and any other method is a single point on those of r²SCAN+rVV10. A film is a bulk cell, strained from its own composition's stress-free polar phase. This phase takes its lowest orientation on that plane in r²SCAN+rVV10, while the polar one that it's set against isn't turned. The other methods mostly keep that orientation, which needn't be their lowest. The nearest checks against measurements follow, for r²SCAN+rVV10. The tetragonal phase's energy over the monoclinic's at 0 K, against the heats of that change in hot HfO2 and ZrO2: 28% too high on 2 values (mark 30%); the change is 98% off. This missed our marks. Whether the dopants with which one lab found a high remanent polarisation (Y, La, Sr, Ba, Nd, Sm and Er) favour polar over monoclinic HfO2, at 6.25%, more than those with a low one (Al, Ga, In, Mg, Co and Ni): 42 of 42 pairs go the right way. This met our marks. The order within either group wasn't tested. Which way HfO2's phases move with more Y, Sr, Ba, Mg or Ce, against experiment: 5 of 6 go the right way. This met our marks. The wrong one is Mg's."], "members": [{"member": "Al", "r²SCAN+rVV10": -18.2, "r²SCAN": -31.0, "PBEsol": -36.5, "LDA": -23.8, "HSE06": -43.5}, {"member": "Y", "r²SCAN+rVV10": -18.1, "r²SCAN": -32.5, "PBEsol": -35.6, "LDA": -22.4, "HSE06": -43.9}, {"member": "La", "r²SCAN+rVV10": -6.7, "r²SCAN": -18.3, "PBEsol": -22.1, "LDA": -10.5, "HSE06": -26.7}, {"member": "Gd", "r²SCAN+rVV10": -15.1, "r²SCAN": -29.6, "PBEsol": -33.1, "LDA": -19.8, "HSE06": -40.5}, {"member": "Ga", "r²SCAN+rVV10": -20.0, "r²SCAN": -32.7, "PBEsol": -37.4, "LDA": -24.9, "HSE06": -44.1}, {"member": "Sc", "r²SCAN+rVV10": -29.8, "r²SCAN": -42.9, "PBEsol": -46.0, "LDA": -34.3, "HSE06": -53.2}, {"member": "In", "r²SCAN+rVV10": -27.7, "r²SCAN": -40.7, "PBEsol": -42.9, "LDA": -31.3, "HSE06": -50.5}, {"member": "Nd", "r²SCAN+rVV10": -10.1, "r²SCAN": -22.4, "PBEsol": -26.5, "LDA": -14.6, "HSE06": -31.5}, {"member": "Er", "r²SCAN+rVV10": -19.8, "r²SCAN": -34.0, "PBEsol": -36.9, "LDA": -23.9, "HSE06": -44.6}, {"member": "Lu", "r²SCAN+rVV10": -24.9, "r²SCAN": -38.1, "PBEsol": -41.2, "LDA": -29.6, "HSE06": -47.4}], "agreement": {"margin": 2.0, "all methods": {"on_each_member's_sign": {"agree": 10, "disagree": 0}, "on_each_pair's_order": {"agree": 37, "disagree": 0, "too_close_to_tell": 8}}, "r²SCAN against r²SCAN+rVV10": {"on_each_member's_sign": {"agree": 10, "disagree": 0}, "on_each_pair's_order": {"agree": 38, "disagree": 0, "too_close_to_tell": 7}, "mean_difference": -13.2, "mean_absolute_difference_as_percent_of_the_mean_size": 69.2, "mean_absolute_difference_in_changes_between_members_as_percent_of_their_mean_size": 12.8}, "PBEsol against r²SCAN+rVV10": {"on_each_member's_sign": {"agree": 10, "disagree": 0}, "on_each_pair's_order": {"agree": 38, "disagree": 0, "too_close_to_tell": 7}, "mean_difference": -16.8, "mean_absolute_difference_as_percent_of_the_mean_size": 88.1, "mean_absolute_difference_in_changes_between_members_as_percent_of_their_mean_size": 14.6}, "LDA against r²SCAN+rVV10": {"on_each_member's_sign": {"agree": 10, "disagree": 0}, "on_each_pair's_order": {"agree": 38, "disagree": 0, "too_close_to_tell": 7}, "mean_difference": -4.47, "mean_absolute_difference_as_percent_of_the_mean_size": 23.5, "mean_absolute_difference_in_changes_between_members_as_percent_of_their_mean_size": 7.7}, "HSE06 against r²SCAN+rVV10": {"on_each_member's_sign": {"agree": 10, "disagree": 0}, "on_each_pair's_order": {"agree": 39, "disagree": 0, "too_close_to_tell": 6}, "mean_difference": -23.6, "mean_absolute_difference_as_percent_of_the_mean_size": 123.7, "mean_absolute_difference_in_changes_between_members_as_percent_of_their_mean_size": 26.0}}}, {"quantity": "the tetragonal (P4₂/nmc) phase's energy over that of the polar phase in the film's named orientation, in meV per formula unit", "methods_and_checks": ["DFT, from structures that the learned potential PET-MAD proposed. Each semilocal functional has its own relaxations, and any other method is a single point on those of r²SCAN+rVV10. A film is a bulk cell, strained from its own composition's stress-free polar phase. This phase takes its lowest orientation on that plane in r²SCAN+rVV10, while the polar one that it's set against isn't turned. The other methods mostly keep that orientation, which needn't be their lowest. The nearest checks against measurements follow, for r²SCAN+rVV10. The tetragonal phase's energy over the monoclinic's at 0 K, against the heats of that change in hot HfO2 and ZrO2: 28% too high on 2 values (mark 30%); the change is 98% off. This missed our marks. Whether the dopants with which one lab found a high remanent polarisation (Y, La, Sr, Ba, Nd, Sm and Er) favour polar over monoclinic HfO2, at 6.25%, more than those with a low one (Al, Ga, In, Mg, Co and Ni): 42 of 42 pairs go the right way. This met our marks. The order within either group wasn't tested. Which way HfO2's phases move with more Y, Sr, Ba, Mg or Ce, against experiment: 5 of 6 go the right way. This met our marks. The wrong one is Mg's."], "members": [{"member": "Al", "r²SCAN+rVV10": -0.5, "r²SCAN": 1.1, "PBEsol": 1.9, "LDA": -6.9, "HSE06": 2.8}, {"member": "Y", "r²SCAN+rVV10": 8.1, "r²SCAN": 12.5, "PBEsol": 9.6, "LDA": -4.6, "HSE06": 15.0}, {"member": "La", "r²SCAN+rVV10": 6.2, "r²SCAN": 8.3, "PBEsol": 6.4, "LDA": -4.2, "HSE06": 8.9}, {"member": "Gd", "r²SCAN+rVV10": 6.6, "r²SCAN": 11.6, "PBEsol": 8.2, "LDA": -6.9, "HSE06": 14.6}, {"member": "Ga", "r²SCAN+rVV10": -0.5, "r²SCAN": 2.4, "PBEsol": 1.5, "LDA": -9.9, "HSE06": 4.4}, {"member": "Sc", "r²SCAN+rVV10": 17.9, "r²SCAN": 22.1, "PBEsol": 19.3, "LDA": 6.2, "HSE06": 24.7}, {"member": "In", "r²SCAN+rVV10": 18.6, "r²SCAN": 22.1, "PBEsol": 19.7, "LDA": 8.5, "HSE06": 24.8}, {"member": "Nd", "r²SCAN+rVV10": 8.2, "r²SCAN": 10.7, "PBEsol": 7.3, "LDA": -3.9, "HSE06": 11.4}, {"member": "Er", "r²SCAN+rVV10": 8.5, "r²SCAN": 13.1, "PBEsol": 10.3, "LDA": -3.6, "HSE06": 15.2}, {"member": "Lu", "r²SCAN+rVV10": 12.3, "r²SCAN": 16.8, "PBEsol": 14.2, "LDA": 0.7, "HSE06": 18.3}], "agreement": {"margin": 2.0, "all methods": {"on_each_member's_sign": {"agree": 2, "disagree": 7, "too_close_to_tell": 1}, "on_each_pair's_order": {"agree": 32, "disagree": 2, "too_close_to_tell": 11}}, "r²SCAN against r²SCAN+rVV10": {"on_each_member's_sign": {"agree": 8, "disagree": 0, "too_close_to_tell": 2}, "on_each_pair's_order": {"agree": 34, "disagree": 0, "too_close_to_tell": 11}, "mean_difference": 3.53, "mean_absolute_difference_as_percent_of_the_mean_size": 40.4, "mean_absolute_difference_in_changes_between_members_as_percent_of_their_mean_size": 18.8}, "PBEsol against r²SCAN+rVV10": {"on_each_member's_sign": {"agree": 8, "disagree": 0, "too_close_to_tell": 2}, "on_each_pair's_order": {"agree": 34, "disagree": 0, "too_close_to_tell": 11}, "mean_difference": 1.3, "mean_absolute_difference_as_percent_of_the_mean_size": 16.9, "mean_absolute_difference_in_changes_between_members_as_percent_of_their_mean_size": 14.1}, "LDA against r²SCAN+rVV10": {"on_each_member's_sign": {"agree": 2, "disagree": 5, "too_close_to_tell": 3}, "on_each_pair's_order": {"agree": 32, "disagree": 0, "too_close_to_tell": 13}, "mean_difference": -11.0, "mean_absolute_difference_as_percent_of_the_mean_size": 125.9, "mean_absolute_difference_in_changes_between_members_as_percent_of_their_mean_size": 30.3}, "HSE06 against r²SCAN+rVV10": {"on_each_member's_sign": {"agree": 8, "disagree": 0, "too_close_to_tell": 2}, "on_each_pair's_order": {"agree": 34, "disagree": 0, "too_close_to_tell": 11}, "mean_difference": 5.47, "mean_absolute_difference_as_percent_of_the_mean_size": 62.6, "mean_absolute_difference_in_changes_between_members_as_percent_of_their_mean_size": 28.7}}}, {"quantity": "the best-oriented polar phase's energy over that of the polar phase in the film's named orientation, in meV per formula unit", "methods_and_checks": ["DFT, from structures that the learned potential PET-MAD proposed. Each semilocal functional has its own relaxations, and any other method is a single point on those of r²SCAN+rVV10. A film is a bulk cell, strained from its own composition's stress-free polar phase. This phase takes its lowest orientation on that plane in r²SCAN+rVV10, while the polar one that it's set against isn't turned. The other methods mostly keep that orientation, which needn't be their lowest. The nearest checks against measurements follow, for r²SCAN+rVV10. The tetragonal phase's energy over the monoclinic's at 0 K, against the heats of that change in hot HfO2 and ZrO2: 28% too high on 2 values (mark 30%); the change is 98% off. This missed our marks. Whether the dopants with which one lab found a high remanent polarisation (Y, La, Sr, Ba, Nd, Sm and Er) favour polar over monoclinic HfO2, at 6.25%, more than those with a low one (Al, Ga, In, Mg, Co and Ni): 42 of 42 pairs go the right way. This met our marks. The order within either group wasn't tested. Which way HfO2's phases move with more Y, Sr, Ba, Mg or Ce, against experiment: 5 of 6 go the right way. This met our marks. The wrong one is Mg's."], "members": [{"member": "Al", "r²SCAN+rVV10": 0.0, "r²SCAN": 0.0, "PBEsol": 0.0, "LDA": 0.0, "HSE06": 0.0}, {"member": "Y", "r²SCAN+rVV10": 0.0, "r²SCAN": 0.0, "PBEsol": 0.0, "LDA": 0.0, "HSE06": 0.0}, {"member": "La", "r²SCAN+rVV10": 0.0, "r²SCAN": 0.0, "PBEsol": 0.0, "LDA": 0.0, "HSE06": 0.0}, {"member": "Gd", "r²SCAN+rVV10": 0.0, "r²SCAN": 0.0, "PBEsol": 0.0, "LDA": 0.0, "HSE06": 0.0}, {"member": "Ga", "r²SCAN+rVV10": 0.0, "r²SCAN": 0.0, "PBEsol": 0.0, "LDA": 0.0, "HSE06": 0.0}, {"member": "Sc", "r²SCAN+rVV10": 0.0, "r²SCAN": 0.0, "PBEsol": 0.0, "LDA": 0.0, "HSE06": 0.0}, {"member": "In", "r²SCAN+rVV10": 0.0, "r²SCAN": 0.0, "PBEsol": 0.0, "LDA": 0.0, "HSE06": 0.0}, {"member": "Nd", "r²SCAN+rVV10": 0.0, "r²SCAN": 0.0, "PBEsol": 0.0, "LDA": 0.0, "HSE06": 0.0}, {"member": "Er", "r²SCAN+rVV10": 0.0, "r²SCAN": 0.0, "PBEsol": 0.0, "LDA": 0.0, "HSE06": 0.0}, {"member": "Lu", "r²SCAN+rVV10": 0.0, "r²SCAN": 0.0, "PBEsol": 0.0, "LDA": 0.0, "HSE06": 0.0}], "agreement": {"margin": 2.0, "all methods": {"on_each_member's_sign": {"agree": 0, "disagree": 0, "too_close_to_tell": 10}, "on_each_pair's_order": {"agree": 0, "disagree": 0, "too_close_to_tell": 45}}, "r²SCAN against r²SCAN+rVV10": {"on_each_member's_sign": {"agree": 0, "disagree": 0, "too_close_to_tell": 10}, "on_each_pair's_order": {"agree": 0, "disagree": 0, "too_close_to_tell": 45}, "mean_difference": 0.0, "mean_absolute_difference_as_percent_of_the_mean_size": null, "mean_absolute_difference_in_changes_between_members_as_percent_of_their_mean_size": null}, "PBEsol against r²SCAN+rVV10": {"on_each_member's_sign": {"agree": 0, "disagree": 0, "too_close_to_tell": 10}, "on_each_pair's_order": {"agree": 0, "disagree": 0, "too_close_to_tell": 45}, "mean_difference": 0.0, "mean_absolute_difference_as_percent_of_the_mean_size": null, "mean_absolute_difference_in_changes_between_members_as_percent_of_their_mean_size": null}, "LDA against r²SCAN+rVV10": {"on_each_member's_sign": {"agree": 0, "disagree": 0, "too_close_to_tell": 10}, "on_each_pair's_order": {"agree": 0, "disagree": 0, "too_close_to_tell": 45}, "mean_difference": 0.0, "mean_absolute_difference_as_percent_of_the_mean_size": null, "mean_absolute_difference_in_changes_between_members_as_percent_of_their_mean_size": null}, "HSE06 against r²SCAN+rVV10": {"on_each_member's_sign": {"agree": 0, "disagree": 0, "too_close_to_tell": 10}, "on_each_pair's_order": {"agree": 0, "disagree": 0, "too_close_to_tell": 45}, "mean_difference": 0.0, "mean_absolute_difference_as_percent_of_the_mean_size": null, "mean_absolute_difference_in_changes_between_members_as_percent_of_their_mean_size": null}}}, {"quantity": "the polar phase's gap, in eV", "methods_and_checks": ["DFT, from structures that the learned potential PET-MAD proposed. Each semilocal functional has its own relaxations, and any other method is a single point on those of r²SCAN+rVV10. A film is a bulk cell, strained from its own composition's stress-free polar phase. The gap counts a defect's level. The nearest checks against measurements follow. The HSE06 gap, against a film of Hf0.5Zr0.5O2: 6% too high on 1 value (mark 10%). This met our marks."], "members": [{"member": "Al", "r²SCAN+rVV10": 4.04, "r²SCAN": 4.06, "PBEsol": 3.58, "LDA": 3.6, "HSE06": 5.15}, {"member": "Y", "r²SCAN+rVV10": 3.73, "r²SCAN": 3.8, "PBEsol": 3.34, "LDA": 3.32, "HSE06": 4.84}, {"member": "La", "r²SCAN+rVV10": 3.84, "r²SCAN": 3.88, "PBEsol": 3.39, "LDA": 3.37, "HSE06": 4.9}, {"member": "Gd", "r²SCAN+rVV10": 3.95, "r²SCAN": 3.99, "PBEsol": 3.5, "LDA": 3.51, "HSE06": 5.04}, {"member": "Ga", "r²SCAN+rVV10": 4.02, "r²SCAN": 4.04, "PBEsol": 3.57, "LDA": 3.6, "HSE06": 5.14}, {"member": "Sc", "r²SCAN+rVV10": 3.79, "r²SCAN": 3.86, "PBEsol": 3.4, "LDA": 3.37, "HSE06": 4.92}, {"member": "In", "r²SCAN+rVV10": 3.85, "r²SCAN": 3.9, "PBEsol": 3.42, "LDA": 3.41, "HSE06": 4.96}, {"member": "Nd", "r²SCAN+rVV10": 3.75, "r²SCAN": 3.8, "PBEsol": 3.33, "LDA": 3.3, "HSE06": 4.82}, {"member": "Er", "r²SCAN+rVV10": 3.72, "r²SCAN": 3.8, "PBEsol": 3.33, "LDA": 3.31, "HSE06": 4.83}, {"member": "Lu", "r²SCAN+rVV10": 3.73, "r²SCAN": 3.8, "PBEsol": 3.34, "LDA": 3.3, "HSE06": 4.85}], "agreement": {"margin": 0.03, "all methods": {"on_each_member's_sign": {"agree": 10, "disagree": 0}, "on_each_pair's_order": {"agree": 35, "disagree": 0, "too_close_to_tell": 10}}, "r²SCAN against r²SCAN+rVV10": {"on_each_member's_sign": {"agree": 10, "disagree": 0}, "on_each_pair's_order": {"agree": 36, "disagree": 0, "too_close_to_tell": 9}, "mean_difference": 0.051, "mean_absolute_difference_as_percent_of_the_mean_size": 1.3, "mean_absolute_difference_in_changes_between_members_as_percent_of_their_mean_size": 17.8}, "PBEsol against r²SCAN+rVV10": {"on_each_member's_sign": {"agree": 10, "disagree": 0}, "on_each_pair's_order": {"agree": 35, "disagree": 0, "too_close_to_tell": 10}, "mean_difference": -0.422, "mean_absolute_difference_as_percent_of_the_mean_size": 11.0, "mean_absolute_difference_in_changes_between_members_as_percent_of_their_mean_size": 24.2}, "LDA against r²SCAN+rVV10": {"on_each_member's_sign": {"agree": 10, "disagree": 0}, "on_each_pair's_order": {"agree": 36, "disagree": 0, "too_close_to_tell": 9}, "mean_difference": -0.433, "mean_absolute_difference_as_percent_of_the_mean_size": 11.3, "mean_absolute_difference_in_changes_between_members_as_percent_of_their_mean_size": 15.6}, "HSE06 against r²SCAN+rVV10": {"on_each_member's_sign": {"agree": 10, "disagree": 0}, "on_each_pair's_order": {"agree": 36, "disagree": 0, "too_close_to_tell": 9}, "mean_difference": 1.1, "mean_absolute_difference_as_percent_of_the_mean_size": 28.7, "mean_absolute_difference_in_changes_between_members_as_percent_of_their_mean_size": 17.8}}}, {"quantity": "the barrier to uniform reversal by the tetragonal structure, in meV per formula unit", "methods_and_checks": ["DFT, from structures that the learned potential PET-MAD proposed. Each semilocal functional has its own relaxations, and any other method is a single point on those of r²SCAN+rVV10. A film is a bulk cell, strained from its own composition's stress-free polar phase. A barrier is its top over the starting state, so it leaves out the larger climb from any lower structure on the way. Barriers have no measured values. The nearest checks against measurements follow, for r²SCAN+rVV10. The steepest slope of a uniform reversal's energy against its polarisation, on the route where it's least, against the coercive fields along c of (111) HfO2 films with Ce, Y or Zr: 7.7 times as large on 5 values (mark 50%). This missed our marks. Films switch by nuclei and moving walls."], "members": [{"member": "Al", "note": "No value, as the reversed state relaxed to a structure nearer to the tetragonal phase."}, {"member": "Y", "r²SCAN+rVV10": 31.9, "r²SCAN": 31.7, "PBEsol": 31.4, "LDA": 27.8, "HSE06": 31.4}, {"member": "La", "note": "Its own record lists a doubt. In LDA, the reversed state of the route by the tetragonal structure relaxed to a structure nearer to the tetragonal phase.", "r²SCAN+rVV10": 44.3, "r²SCAN": 42.7, "PBEsol": 40.5, "HSE06": 41.2}, {"member": "Gd", "r²SCAN+rVV10": 28.3, "r²SCAN": 27.7, "PBEsol": 28.3, "LDA": 24.9, "HSE06": 27.2}, {"member": "Ga", "note": "No value, as the reversed state relaxed to a structure nearer to the tetragonal phase."}, {"member": "Sc", "r²SCAN+rVV10": 31.9, "r²SCAN": 32.2, "PBEsol": 32.1, "LDA": 28.2, "HSE06": 32.1}, {"member": "In", "r²SCAN+rVV10": 31.8, "r²SCAN": 31.8, "PBEsol": 32.0, "LDA": 29.0, "HSE06": 31.9}, {"member": "Nd", "r²SCAN+rVV10": 39.4, "r²SCAN": 37.8, "PBEsol": 36.7, "LDA": 33.4, "HSE06": 37.4}, {"member": "Er", "r²SCAN+rVV10": 31.6, "r²SCAN": 31.5, "PBEsol": 31.4, "LDA": 27.7, "HSE06": 31.5}, {"member": "Lu", "r²SCAN+rVV10": 31.6, "r²SCAN": 31.4, "PBEsol": 31.8, "LDA": 28.0, "HSE06": 31.7}], "agreement": {"margin": 2.0, "all methods": {"on_each_member's_sign": {"agree": 8, "disagree": 0}, "on_each_pair's_order": {"agree": 18, "disagree": 0, "too_close_to_tell": 10}}, "r²SCAN against r²SCAN+rVV10": {"on_each_member's_sign": {"agree": 8, "disagree": 0}, "on_each_pair's_order": {"agree": 18, "disagree": 0, "too_close_to_tell": 10}, "mean_difference": -0.5, "mean_absolute_difference_as_percent_of_the_mean_size": 1.7, "mean_absolute_difference_in_changes_between_members_as_percent_of_their_mean_size": 15.0}, "PBEsol against r²SCAN+rVV10": {"on_each_member's_sign": {"agree": 8, "disagree": 0}, "on_each_pair's_order": {"agree": 18, "disagree": 0, "too_close_to_tell": 10}, "mean_difference": -0.825, "mean_absolute_difference_as_percent_of_the_mean_size": 2.9, "mean_absolute_difference_in_changes_between_members_as_percent_of_their_mean_size": 29.5}, "HSE06 against r²SCAN+rVV10": {"on_each_member's_sign": {"agree": 8, "disagree": 0}, "on_each_pair's_order": {"agree": 18, "disagree": 0, "too_close_to_tell": 10}, "mean_difference": -0.8, "mean_absolute_difference_as_percent_of_the_mean_size": 2.7, "mean_absolute_difference_in_changes_between_members_as_percent_of_their_mean_size": 24.7}, "LDA against r²SCAN+rVV10": {"on_each_member's_sign": {"agree": 7, "disagree": 0}, "on_each_pair's_order": {"agree": 11, "disagree": 0, "too_close_to_tell": 10}, "mean_difference": -3.93, "mean_absolute_difference_as_percent_of_the_mean_size": 12.1, "mean_absolute_difference_in_changes_between_members_as_percent_of_their_mean_size": 33.0}}}, {"quantity": "the barrier to uniform reversal across the cation planes, in meV per formula unit", "methods_and_checks": ["DFT, from structures that the learned potential PET-MAD proposed. Each semilocal functional has its own relaxations, and any other method is a single point on those of r²SCAN+rVV10. A film is a bulk cell, strained from its own composition's stress-free polar phase. A barrier is its top over the starting state, so it leaves out the larger climb from any lower structure on the way. Barriers have no measured values. The nearest checks against measurements follow, for r²SCAN+rVV10. The steepest slope of a uniform reversal's energy against its polarisation, on the route where it's least, against the coercive fields along c of (111) HfO2 films with Ce, Y or Zr: 7.7 times as large on 5 values (mark 50%). This missed our marks. Films switch by nuclei and moving walls."], "members": [{"member": "Al", "r²SCAN+rVV10": 132.0, "r²SCAN": 146.6, "PBEsol": 131.5, "LDA": 126.3, "HSE06": 165.5}, {"member": "Y", "r²SCAN+rVV10": 135.7, "r²SCAN": 147.5, "PBEsol": 139.1, "LDA": 137.1, "HSE06": 167.6}, {"member": "La", "r²SCAN+rVV10": 126.3, "r²SCAN": 137.7, "PBEsol": 129.1, "LDA": 126.9, "HSE06": 155.7}, {"member": "Gd", "r²SCAN+rVV10": 147.8, "r²SCAN": 160.6, "PBEsol": 150.8, "LDA": 148.0, "HSE06": 182.0}, {"member": "Ga", "r²SCAN+rVV10": 128.8, "r²SCAN": 143.3, "PBEsol": 130.3, "LDA": 125.3, "HSE06": 163.0}, {"member": "Sc", "r²SCAN+rVV10": 134.9, "r²SCAN": 145.8, "PBEsol": 137.5, "LDA": 135.8, "HSE06": 165.2}, {"member": "In", "r²SCAN+rVV10": 147.0, "r²SCAN": 157.1, "PBEsol": 148.9, "LDA": 148.7, "HSE06": 176.0}, {"member": "Nd", "r²SCAN+rVV10": 127.6, "r²SCAN": 139.2, "PBEsol": 130.6, "LDA": 128.5, "HSE06": 157.7}, {"member": "Er", "r²SCAN+rVV10": 136.1, "r²SCAN": 148.2, "PBEsol": 139.7, "LDA": 137.5, "HSE06": 168.2}, {"member": "Lu", "r²SCAN+rVV10": 138.8, "r²SCAN": 150.8, "PBEsol": 142.4, "LDA": 140.3, "HSE06": 171.2}], "agreement": {"margin": 2.0, "all methods": {"on_each_member's_sign": {"agree": 10, "disagree": 0}, "on_each_pair's_order": {"agree": 32, "disagree": 2, "too_close_to_tell": 11}}, "r²SCAN against r²SCAN+rVV10": {"on_each_member's_sign": {"agree": 10, "disagree": 0}, "on_each_pair's_order": {"agree": 36, "disagree": 0, "too_close_to_tell": 9}, "mean_difference": 12.2, "mean_absolute_difference_as_percent_of_the_mean_size": 9.0, "mean_absolute_difference_in_changes_between_members_as_percent_of_their_mean_size": 19.0}, "PBEsol against r²SCAN+rVV10": {"on_each_member's_sign": {"agree": 10, "disagree": 0}, "on_each_pair's_order": {"agree": 36, "disagree": 0, "too_close_to_tell": 9}, "mean_difference": 2.49, "mean_absolute_difference_as_percent_of_the_mean_size": 1.9, "mean_absolute_difference_in_changes_between_members_as_percent_of_their_mean_size": 15.4}, "LDA against r²SCAN+rVV10": {"on_each_member's_sign": {"agree": 10, "disagree": 0}, "on_each_pair's_order": {"agree": 35, "disagree": 1, "too_close_to_tell": 9}, "mean_difference": -0.06, "mean_absolute_difference_as_percent_of_the_mean_size": 1.3, "mean_absolute_difference_in_changes_between_members_as_percent_of_their_mean_size": 28.0}, "HSE06 against r²SCAN+rVV10": {"on_each_member's_sign": {"agree": 10, "disagree": 0}, "on_each_pair's_order": {"agree": 38, "disagree": 0, "too_close_to_tell": 7}, "mean_difference": 31.7, "mean_absolute_difference_as_percent_of_the_mean_size": 23.4, "mean_absolute_difference_in_changes_between_members_as_percent_of_their_mean_size": 26.5}}}, {"quantity": "the barrier on the lowest free path found, in meV per formula unit", "methods_and_checks": ["DFT, from structures that the learned potential PET-MAD proposed. Each semilocal functional has its own relaxations, and any other method is a single point on those of r²SCAN+rVV10. A film is a bulk cell, strained from its own composition's stress-free polar phase. A barrier is its top over the starting state, so it leaves out the larger climb from any lower structure on the way. On a free path the rows of atoms needn't reverse in step, so its barrier depends on the cell's size. The main method is r²SCAN+rVV10. The other methods have only the saddle that is highest in the main one. Barriers have no measured values. The nearest checks against measurements follow, for r²SCAN+rVV10. The steepest slope of a uniform reversal's energy against its polarisation, on the route where it's least, against the coercive fields along c of (111) HfO2 films with Ce, Y or Zr: 7.7 times as large on 5 values (mark 50%). This missed our marks. Films switch by nuclei and moving walls."], "members": [{"member": "Al", "note": "Not every route had a reversed state to search towards.", "r²SCAN+rVV10": 20.8, "r²SCAN": 19.0, "PBEsol": 20.8, "LDA": 22.3, "HSE06": 18.6}, {"member": "Y", "r²SCAN+rVV10": 28.0, "r²SCAN": 28.1, "PBEsol": 27.7, "LDA": 23.7, "HSE06": 28.1}, {"member": "La", "note": "Its own record lists a doubt. In PBEsol no saddle was found near the free path's top, so it has no value there.", "r²SCAN+rVV10": 26.1, "r²SCAN": 24.9, "LDA": 19.2, "HSE06": 24.2}, {"member": "Gd", "r²SCAN+rVV10": 18.5, "r²SCAN": 18.5, "PBEsol": 19.0, "LDA": 16.1, "HSE06": 17.9}, {"member": "Ga", "note": "Not every route had a reversed state to search towards.", "r²SCAN+rVV10": 22.7, "r²SCAN": 20.4, "PBEsol": 22.7, "LDA": 24.4, "HSE06": 19.6}, {"member": "Sc", "note": "Its own record lists a doubt. In PET-MAD the free path passes through a structure 39 meV per formula unit below both polar states. The barrier that is given counts from the start, and the climb out of that structure is larger.", "r²SCAN+rVV10": 30.1, "r²SCAN": 30.3, "PBEsol": 27.6, "LDA": 30.3, "HSE06": 32.5}, {"member": "In", "note": "Its rows are in step at its top.", "r²SCAN+rVV10": 30.7, "r²SCAN": 30.8, "PBEsol": 30.6, "LDA": 27.4, "HSE06": 31.0}, {"member": "Nd", "r²SCAN+rVV10": 25.0, "r²SCAN": 22.1, "PBEsol": 22.7, "LDA": 24.0, "HSE06": 19.6}, {"member": "Er", "r²SCAN+rVV10": 27.8, "r²SCAN": 28.0, "PBEsol": 27.7, "LDA": 23.6, "HSE06": 28.1}, {"member": "Lu", "r²SCAN+rVV10": 28.3, "r²SCAN": 28.6, "PBEsol": 28.5, "LDA": 24.3, "HSE06": 28.7}], "agreement": {"margin": 2.0, "all methods": {"on_each_member's_sign": {"agree": 10, "disagree": 0}, "on_each_pair's_order": {"agree": 18, "disagree": 4, "too_close_to_tell": 23}}, "r²SCAN against r²SCAN+rVV10": {"on_each_member's_sign": {"agree": 10, "disagree": 0}, "on_each_pair's_order": {"agree": 33, "disagree": 0, "too_close_to_tell": 12}, "mean_difference": -0.73, "mean_absolute_difference_as_percent_of_the_mean_size": 3.5, "mean_absolute_difference_in_changes_between_members_as_percent_of_their_mean_size": 28.2}, "LDA against r²SCAN+rVV10": {"on_each_member's_sign": {"agree": 10, "disagree": 0}, "on_each_pair's_order": {"agree": 23, "disagree": 2, "too_close_to_tell": 20}, "mean_difference": -2.27, "mean_absolute_difference_as_percent_of_the_mean_size": 11.4, "mean_absolute_difference_in_changes_between_members_as_percent_of_their_mean_size": 70.2}, "HSE06 against r²SCAN+rVV10": {"on_each_member's_sign": {"agree": 10, "disagree": 0}, "on_each_pair's_order": {"agree": 31, "disagree": 0, "too_close_to_tell": 14}, "mean_difference": -0.97, "mean_absolute_difference_as_percent_of_the_mean_size": 6.5, "mean_absolute_difference_in_changes_between_members_as_percent_of_their_mean_size": 53.6}, "PBEsol against r²SCAN+rVV10": {"on_each_member's_sign": {"agree": 9, "disagree": 0}, "on_each_pair's_order": {"agree": 25, "disagree": 0, "too_close_to_tell": 11}, "mean_difference": -0.511, "mean_absolute_difference_as_percent_of_the_mean_size": 2.6, "mean_absolute_difference_in_changes_between_members_as_percent_of_their_mean_size": 22.2}}}, {"quantity": "the polarisation that reverses by the tetragonal structure, in μC/cm²", "methods_and_checks": ["DFT, from structures that the learned potential PET-MAD proposed. Each semilocal functional has its own relaxations, and any other method is a single point on those of r²SCAN+rVV10. A film is a bulk cell, strained from its own composition's stress-free polar phase. The nearest checks against measurements follow, for r²SCAN+rVV10. The polarisation by the tetragonal route, against spontaneous ones inferred from Y-doped HfO2 films: 12% off on 3 values (mark 20%). This met our marks. That polarisation, against √3 times the remanent one of (111) HfO2 films with Ce, Y or Zr: 2.1 times as large on 5 values (mark 20%); the changes are 46% off; 2 of 2 go the right way. This missed our marks. A remanent value counts only the part of a film that is polar and switches."], "members": [{"member": "Al", "note": "No value, as the reversed state relaxed to a structure nearer to the tetragonal phase."}, {"member": "Y", "r²SCAN+rVV10": 48.0, "r²SCAN": 46.2, "PBEsol": 48.8, "LDA": 50.2}, {"member": "La", "note": "Its own record lists a doubt. In LDA, the reversed state of the route by the tetragonal structure relaxed to a structure nearer to the tetragonal phase.", "r²SCAN+rVV10": 44.3, "r²SCAN": 43.2, "PBEsol": 45.7}, {"member": "Gd", "r²SCAN+rVV10": 47.6, "r²SCAN": 46.0, "PBEsol": 48.6, "LDA": 49.5}, {"member": "Ga", "note": "No value, as the reversed state relaxed to a structure nearer to the tetragonal phase."}, {"member": "Sc", "r²SCAN+rVV10": 49.6, "r²SCAN": 47.8, "PBEsol": 50.3, "LDA": 52.0}, {"member": "In", "r²SCAN+rVV10": 49.5, "r²SCAN": 47.7, "PBEsol": 50.2, "LDA": 51.9}, {"member": "Nd", "r²SCAN+rVV10": 46.6, "r²SCAN": 44.7, "PBEsol": 47.4, "LDA": 48.2}, {"member": "Er", "r²SCAN+rVV10": 48.3, "r²SCAN": 46.5, "PBEsol": 49.1, "LDA": 50.7}, {"member": "Lu", "r²SCAN+rVV10": 48.9, "r²SCAN": 47.1, "PBEsol": 49.6, "LDA": 51.2}], "agreement": {"margin": 0.3, "all methods": {"on_each_member's_sign": {"agree": 8, "disagree": 0}, "on_each_pair's_order": {"agree": 25, "disagree": 0, "too_close_to_tell": 3}}, "r²SCAN against r²SCAN+rVV10": {"on_each_member's_sign": {"agree": 8, "disagree": 0}, "on_each_pair's_order": {"agree": 25, "disagree": 0, "too_close_to_tell": 3}, "mean_difference": -1.7, "mean_absolute_difference_as_percent_of_the_mean_size": 3.6, "mean_absolute_difference_in_changes_between_members_as_percent_of_their_mean_size": 11.8}, "PBEsol against r²SCAN+rVV10": {"on_each_member's_sign": {"agree": 8, "disagree": 0}, "on_each_pair's_order": {"agree": 25, "disagree": 0, "too_close_to_tell": 3}, "mean_difference": 0.863, "mean_absolute_difference_as_percent_of_the_mean_size": 1.8, "mean_absolute_difference_in_changes_between_members_as_percent_of_their_mean_size": 12.0}, "LDA against r²SCAN+rVV10": {"on_each_member's_sign": {"agree": 7, "disagree": 0}, "on_each_pair's_order": {"agree": 19, "disagree": 0, "too_close_to_tell": 2}, "mean_difference": 2.17, "mean_absolute_difference_as_percent_of_the_mean_size": 4.5, "mean_absolute_difference_in_changes_between_members_as_percent_of_their_mean_size": 26.3}}}, {"quantity": "the polarisation that reverses across the cation planes, in μC/cm²", "methods_and_checks": ["DFT, from structures that the learned potential PET-MAD proposed. Each semilocal functional has its own relaxations, and any other method is a single point on those of r²SCAN+rVV10. A film is a bulk cell, strained from its own composition's stress-free polar phase. The nearest checks against measurements follow, for r²SCAN+rVV10. The polarisation by the tetragonal route, against spontaneous ones inferred from Y-doped HfO2 films: 12% off on 3 values (mark 20%). This met our marks. That polarisation, against √3 times the remanent one of (111) HfO2 films with Ce, Y or Zr: 2.1 times as large on 5 values (mark 20%); the changes are 46% off; 2 of 2 go the right way. This missed our marks. A remanent value counts only the part of a film that is polar and switches."], "members": [{"member": "Al", "r²SCAN+rVV10": 73.6, "r²SCAN": 75.0, "PBEsol": 72.1, "LDA": 71.9}, {"member": "Y", "r²SCAN+rVV10": 66.6, "r²SCAN": 67.9, "PBEsol": 66.5, "LDA": 66.8}, {"member": "La", "r²SCAN+rVV10": 65.5, "r²SCAN": 67.0, "PBEsol": 65.9, "LDA": 65.9}, {"member": "Gd", "r²SCAN+rVV10": 67.8, "r²SCAN": 68.8, "PBEsol": 67.6, "LDA": 68.4}, {"member": "Ga", "r²SCAN+rVV10": 71.6, "r²SCAN": 73.1, "PBEsol": 70.7, "LDA": 71.2}, {"member": "Sc", "r²SCAN+rVV10": 66.4, "r²SCAN": 67.6, "PBEsol": 66.2, "LDA": 66.4}, {"member": "In", "r²SCAN+rVV10": 67.2, "r²SCAN": 68.4, "PBEsol": 66.9, "LDA": 67.1}, {"member": "Nd", "r²SCAN+rVV10": 65.8, "r²SCAN": 67.5, "PBEsol": 66.2, "LDA": 66.1}, {"member": "Er", "r²SCAN+rVV10": 66.5, "r²SCAN": 67.8, "PBEsol": 66.4, "LDA": 66.6}, {"member": "Lu", "r²SCAN+rVV10": 66.3, "r²SCAN": 67.5, "PBEsol": 66.2, "LDA": 66.4}], "agreement": {"margin": 0.3, "all methods": {"on_each_member's_sign": {"agree": 10, "disagree": 0}, "on_each_pair's_order": {"agree": 31, "disagree": 0, "too_close_to_tell": 14}}, "r²SCAN against r²SCAN+rVV10": {"on_each_member's_sign": {"agree": 10, "disagree": 0}, "on_each_pair's_order": {"agree": 35, "disagree": 0, "too_close_to_tell": 10}, "mean_difference": 1.33, "mean_absolute_difference_as_percent_of_the_mean_size": 2.0, "mean_absolute_difference_in_changes_between_members_as_percent_of_their_mean_size": 8.5}, "PBEsol against r²SCAN+rVV10": {"on_each_member's_sign": {"agree": 10, "disagree": 0}, "on_each_pair's_order": {"agree": 32, "disagree": 0, "too_close_to_tell": 13}, "mean_difference": -0.26, "mean_absolute_difference_as_percent_of_the_mean_size": 0.6, "mean_absolute_difference_in_changes_between_members_as_percent_of_their_mean_size": 22.3}, "LDA against r²SCAN+rVV10": {"on_each_member's_sign": {"agree": 10, "disagree": 0}, "on_each_pair's_order": {"agree": 35, "disagree": 0, "too_close_to_tell": 10}, "mean_difference": -0.05, "mean_absolute_difference_as_percent_of_the_mean_size": 0.6, "mean_absolute_difference_in_changes_between_members_as_percent_of_their_mean_size": 23.4}}}]}